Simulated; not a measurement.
{"formula": "Mn2NbAl", "space_group": "Fm-3m", "property": "Bader charges", "method": {"name": "r²SCAN, with Bader's analysis of the density", "program": "our DFT code", "known_error": "In our tests on over 100 crystals, our DFT code's and VASP's mean charges of an element differed by 0.01 e in the median, and by about 0.3 e at most, in perchlorates, where our DFT code's match a calculation with all the electrons."}, "notes": ["A Bader charge is not an oxidation state: in a salt it's usually smaller, and in an alloy it also counts how the atoms share the space.", "Our own script averages the atoms' charges, and gives any maximum of the density on a bond between two like atoms of a non-metal or metalloid to those atoms.", "Electrons between the atoms, as in an electride, count as an atom's unless the density has a maximum there.", "The remaining notes are on the crystal's structure and ground state.", "r²SCAN can give a metal moments that are too large, or that the real one lacks, and can choose the wrong order.", "r²SCAN's large moments on Mn made several metals' volumes over 5% too large in our tests."], "values": {"mean_charges_e": {"Mn": -0.35, "Nb": 0.35, "Al": 0.34}, "mean_basin_volumes_Å3": {"Mn": 15.1, "Nb": 16.8, "Al": 13.1}}, "structure": {"cell": {"a": 6.22}, "sites": [["Mn", "8c", 0.25, 0.25, 0.25], ["Nb", "4a", 0, 0, 0], ["Al", "4b", 0.5, 0.5, 0.5]], "relaxed_in": "r²SCAN", "starting_structure": "a calculated one from the Open Quantum Materials Database"}, "ground_state": {"method": "r²SCAN", "program": "our DFT code", "energy_above_hull_meV_per_atom": 0, "magnetic_order": "ferrimagnetic"}, "run_times": {"this_property": ["Our DFT code, r²SCAN single point with Bader charges (4 atoms, 15×15×15 k-mesh, spin-polarised): 28 s on 4 vCPUs (AMD EPYC)."]}}